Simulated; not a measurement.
{"material": "amorphous SiO₂ on Ge₇Sn", "family": "amorphous insulators on silicon, germanium and other cubic channels", "design": {"channel": "Ge7Sn", "host": "Si", "guest": null, "share": 0.3, "nitrogen": 0}, "what": "one periodic stack of amorphous SiO₂ and Ge₇Sn(001), with two interfaces", "formula": "Sn12Ge76O114Si49", "method": "A stack is periodic, with two abrupt interfaces on Ge₇Sn(001), and has no native oxide, interlayer, hydrogen or fixed charge. The insulator has just enough extra anions to take the electrons of the faces' cut bonds. The channel is an unstrained, ordered cell of eight atoms, and not a random alloy. The insulator was melted and quenched between the faces by the learned potential PET-MAD, with every mass set to 25 u, under restraints that keep the channel whole, its back bonds free of anions, the anions apart and the film unpolarised. Then r²SCAN relaxed it for up to about eight steps at one k-point, with the channel's inner planes held, and lined up the two sides by the potentials at their atoms. The insulator's edges are medians over 6 cells of the glass alone, which PET-MAD quenched and r²SCAN relaxed. They are from PBE0 with 1/ε∞ of exact exchange, in one snapshot of PET-MAD's zero-point and 300 K vibrations. The channel's edges are HSE06's at r²SCAN's lattice, with the valence edge raised as spin–orbit coupling raises r²SCAN's. The code is our DFT code, but for the channel's lattice and spin–orbit shift and the glass's ε∞, which are VASP's.", "check_against_measurements": {"summary": "This method failed its check, against internal photoemission from one group on 12 channels and photoemission from seven groups on silicon. Between channels, a change in the insulator's conduction edge over the channel's valence edge was 0.68 eV off (root mean square), where 0.5 was allowed and predicting no change gives 0.70. A change of insulator was 0.69 eV off for electrons, against 0.64, and 0.87 for holes, against 0.92. Without silica, both were about twice as far off as predicting no change. Against internal photoemission, the conduction edges of insulators other than silica lay 0.5 eV too low on silicon, on average, and 0.5 eV too high on germanium. Barriers for holes were 0.7 eV too high on average, and Al₂O₃'s and HfO₂'s on silicon 0.9 to 2.3 eV too high. Nine of the alloy channels weren't compared, SiGe among them. The channel's gap, which the barrier for electrons subtracts, is unchecked, as are the density, the permittivity and the bonds.", "properties": {}}, "caveats": ["The potential feels no long-range field, and it sets where the ions near the interface end up, and so the interface's dipole. Melting eight pairs again in r²SCAN moved their mean barriers by up to 0.7 eV, and the standard errors leave that out.", "A stack has a gap if r²SCAN gives it over 0.3 eV at its one k-point. The others are averaged in, and the mean is unsound if they are the majority.", "By our own rule, a cell is partly crystallised if its cations' strongest Bragg peak is over half a perfect crystal's. Glassy ones have 0.15 to 0.4 of it, and some lie between.", "The hybrid's gaps of these glasses can miss those of real films by about 2 eV either way. Silica's is 9.9 eV against a measured 8.9 (Afanas'ev and Stesmans, 2000)."], "caution": "Some of these results are doubtful; see the notes after them.", "this_stack": {"electron_barrier_ev": 6.318, "hole_barrier_ev": 3.492, "r2scan_gap_at_one_k_point_ev": 0.11}, "mean_of_all_stacks": {"electron_barrier_ev": 4.811, "hole_barrier_ev": 5.0, "percent_with_a_gap": 50.0}, "partly_crystallised": false, "strongest_bragg_peak_of_the_cations": 0.281, "mean_atom_of_the_channel_faces": {"bonds_to_insulator_anions": 1.938, "bonds_to_insulator_cations": 0.062, "bonds_along_the_face": 0.0, "share_with_under_four_bonds": 0.062}, "largest_force_left_ev_angstrom": 0.127, "quench_ps": 13.8, "structure_from_learned_potential": {"lattice_angstrom": [[11.592, 0.0, 0.0], [0.0, 11.592, 0.0], [0.0, 0.0, 33.535]], "sites_fractional": [["Ge", 0.0855, 0.0762, 0.4287], ["Ge", 0.294, 0.2657, 0.4366], ["Ge", 0.9496, 0.4338, 0.4431], ["Ge", 0.2953, 0.7617, 0.4363], ["Ge", 0.5634, 0.0315, 0.4406], ["Ge", 0.7476, 0.2438, 0.4214], ["Ge", 0.4768, 0.483, 0.4282], ["Ge", 0.782, 0.7828, 0.4385], ["Ge", 0.1207, 0.356, 0.3977], ["Sn", 0.3927, 0.11, 0.3923], ["Ge", 0.1355, 0.8828, 0.3984], ["Sn", 0.3659, 0.6213, 0.381], ["Ge", 0.6229, 0.3791, 0.3868], ["Sn", 0.8909, 0.1031, 0.3871], ["Ge", 0.6409, 0.8821, 0.3915], ["Sn", 0.8789, 0.6124, 0.3975], ["Ge", 0.0039, 0.2527, 0.3455], ["Ge", 0.2488, 0.9916, 0.3471], ["Ge", 0.0087, 0.7528, 0.3516], ["Ge", 0.2294, 0.483, 0.3458], ["Ge", 0.5039, 0.2523, 0.3453], ["Ge", 0.7473, 0.9949, 0.343], ["Ge", 0.511, 0.7598, 0.3466], ["Ge", 0.7478, 0.5022, 0.3463], ["Ge", 0.125, 0.125, 0.3039], ["Ge", 0.375, 0.375, 0.3039], ["Ge", 0.125, 0.625, 0.3039], ["Ge", 0.375, 0.875, 0.3039], ["Ge", 0.625, 0.125, 0.3039], ["Ge", 0.875, 0.375, 0.3039], ["Ge", 0.625, 0.625, 0.3039], ["Ge", 0.875, 0.875, 0.3039], ["Ge", 0.0041, 0.9959, 0.2621], ["Ge", 0.2459, 0.2541, 0.2621], ["Ge", 0.0041, 0.4959, 0.2621], ["Ge", 0.2459, 0.7541, 0.2621], ["Ge", 0.5041, 0.9959, 0.2621], ["Ge", 0.7459, 0.2541, 0.2621], ["Ge", 0.5041, 0.4959, 0.2621], ["Ge", 0.7459, 0.7541, 0.2621], ["Ge", 0.125, 0.375, 0.2175], ["Sn", 0.375, 0.125, 0.2175], ["Ge", 0.125, 0.875, 0.2175], ["Sn", 0.375, 0.625, 0.2175], ["Ge", 0.625, 0.375, 0.2175], ["Sn", 0.875, 0.125, 0.2175], ["Ge", 0.625, 0.875, 0.2175], ["Sn", 0.875, 0.625, 0.2175], ["Ge", 0.0041, 0.2541, 0.1728], ["Ge", 0.2459, 0.9959, 0.1728], ["Ge", 0.0041, 0.7541, 0.1728], ["Ge", 0.2459, 0.4959, 0.1728], ["Ge", 0.5041, 0.2541, 0.1728], ["Ge", 0.7459, 0.9959, 0.1728], ["Ge", 0.5041, 0.7541, 0.1728], ["Ge", 0.7459, 0.4959, 0.1728], ["Ge", 0.125, 0.125, 0.1311], ["Ge", 0.375, 0.375, 0.1311], ["Ge", 0.125, 0.625, 0.1311], ["Ge", 0.375, 0.875, 0.1311], ["Ge", 0.625, 0.125, 0.1311], ["Ge", 0.875, 0.375, 0.1311], ["Ge", 0.625, 0.625, 0.1311], ["Ge", 0.875, 0.875, 0.1311], ["Ge", 0.0118, 0.9885, 0.0901], ["Ge", 0.2473, 0.2526, 0.086], ["Ge", 0.0086, 0.4906, 0.0884], ["Ge", 0.264, 0.7421, 0.0911], ["Ge", 0.4974, 0.9975, 0.0835], ["Ge", 0.7458, 0.2571, 0.0918], ["Ge", 0.5117, 0.4904, 0.0871], ["Ge", 0.7417, 0.7572, 0.0877], ["Ge", 0.1178, 0.3634, 0.0394], ["Sn", 0.3721, 0.1359, 0.0341], ["Ge", 0.1481, 0.8669, 0.0505], ["Sn", 0.3884, 0.6192, 0.0409], ["Ge", 0.6384, 0.3726, 0.0426], ["Sn", 0.8843, 0.1333, 0.0511], ["Ge", 0.6194, 0.8662, 0.0386], ["Sn", 0.8854, 0.6325, 0.0472], ["Ge", 0.9603, 0.2693, 0.9928], ["Ge", 0.2035, 0.0124, 0.9993], ["Ge", 0.0555, 0.7244, 0.0079], ["Ge", 0.2357, 0.5031, 0.0008], ["Ge", 0.5558, 0.2312, 0.9927], ["Ge", 0.7401, 0.0165, 0.0083], ["Ge", 0.4944, 0.7477, 0.9847], ["Ge", 0.7819, 0.4872, 0.0018], ["O", 0.929, 0.8087, 0.5934], ["O", 0.5219, 0.7382, 0.8568], ["O", 0.9548, 0.03, 0.5894], ["Si", 0.6094, 0.5274, 0.7093], ["Si", 0.2589, 0.5061, 0.7047], ["O", 0.0203, 0.3614, 0.7845], ["O", 0.533, 0.951, 0.6823], ["O", 0.9086, 0.5429, 0.9077], ["O", 0.6406, 0.1637, 0.4477], ["O", 0.8427, 0.4318, 0.6402], ["Si", 0.9737, 0.4794, 0.5402], ["Si", 0.969, 0.703, 0.7458], ["O", 0.0837, 0.4036, 0.5534], ["Si", 0.4317, 0.1037, 0.5914], ["O", 0.5202, 0.5781, 0.4668], ["O", 0.8848, 0.1487, 0.7374], ["O", 0.4728, 0.2437, 0.8781], ["O", 0.7047, 0.917, 0.6357], ["O", 0.955, 0.4224, 0.7114], ["O", 0.5606, 0.0494, 0.5928], ["Si", 0.268, 0.9129, 0.5651], ["O", 0.9866, 0.6147, 0.5521], ["O", 0.3202, 0.9804, 0.6669], ["Si", 0.4067, 0.9263, 0.6989], ["Si", 0.0784, 0.8952, 0.7113], ["Si", 0.8209, 0.1644, 0.6947], ["O", 0.0716, 0.5732, 0.8529], ["O", 0.8223, 0.958, 0.7802], ["Si", 0.5959, 0.0509, 0.7999], ["O", 0.9849, 0.9654, 0.916], ["O", 0.6723, 0.7727, 0.7981], ["O", 0.3182, 0.4105, 0.6775], ["Si", 0.9898, 0.2919, 0.8241], ["O", 0.9739, 0.8913, 0.5252], ["Si", 0.4359, 0.3717, 0.8599], ["O", 0.8498, 0.7513, 0.7612], ["Si", 0.2479, 0.4842, 0.9114], ["O", 0.6155, 0.9525, 0.7686], ["O", 0.4465, 0.7315, 0.781], ["O", 0.2451, 0.108, 0.7897], ["O", 0.1567, 0.0115, 0.7129], ["O", 0.9672, 0.375, 0.8615], ["O", 0.154, 0.978, 0.8453], ["Si", 0.219, 0.076, 0.6741], ["Si", 0.6237, 0.9252, 0.5966], ["O", 0.7113, 0.7945, 0.4853], ["O", 0.2242, 0.328, 0.6107], ["O", 0.2475, 0.0088, 0.9481], ["O", 0.9073, 0.1426, 0.6577], ["O", 0.9137, 0.8629, 0.4483], ["Si", 0.4546, 0.7278, 0.574], ["Si", 0.2813, 0.1318, 0.525], ["O", 0.5327, 0.82, 0.5973], ["O", 0.5812, 0.5698, 0.8091], ["O", 0.839, 0.9871, 0.9694], ["Si", 0.5927, 0.7179, 0.8981], ["Si", 0.0784, 0.6817, 0.6691], ["O", 0.8363, 0.3332, 0.4524], ["O", 0.6322, 0.8542, 0.9091], ["Si", 0.1518, 0.6777, 0.8684], ["O", 0.5674, 0.4368, 0.7442], ["O", 0.0562, 0.0496, 0.9905], ["O", 0.0288, 0.0403, 0.7838], ["O", 0.1686, 0.4497, 0.736], ["O", 0.646, 0.4659, 0.5968], ["O", 0.4043, 0.158, 0.5466], ["Si", 0.3469, 0.928, 0.9302], ["Si", 0.4469, 0.6883, 0.4843], ["O", 0.5911, 0.2981, 0.9467], ["Si", 0.521, 0.4915, 0.6192], ["O", 0.3045, 0.461, 0.9551], ["O", 0.7069, 0.6441, 0.89], ["O", 0.5682, 0.6544, 0.7234], ["O", 0.2622, 0.2068, 0.6768], ["O", 0.6912, 0.3786, 0.8083], ["O", 0.8659, 0.7579, 0.9268], ["O", 0.469, 0.108, 0.7977], ["O", 0.9493, 0.1869, 0.9471], ["O", 0.247, 0.6195, 0.8982], ["O", 0.3018, 0.8623, 0.8913], ["Si", 0.8328, 0.4192, 0.6884], ["Si", 0.5743, 0.4406, 0.7923], ["O", 0.4311, 0.3901, 0.6167], ["Si", 0.9998, 0.1209, 0.6232], ["O", 0.6358, 0.103, 0.9833], ["Si", 0.254, 0.881, 0.8458], ["O", 0.1896, 0.605, 0.6797], ["O", 0.702, 0.2594, 0.8755], ["O", 0.4581, 0.0026, 0.9115], ["O", 0.2628, 0.9897, 0.5229], ["Si", 0.9588, 0.0477, 0.9544], ["O", 0.1206, 0.07, 0.6391], ["O", 0.8128, 0.6218, 0.602], ["O", 0.5448, 0.4342, 0.8843], ["O", 0.3886, 0.7888, 0.7056], ["O", 0.9684, 0.6659, 0.6985], ["O", 0.6778, 0.1597, 0.8012], ["O", 0.2755, 0.1816, 0.4796], ["O", 0.3415, 0.9961, 0.5932], ["Si", 0.9264, 0.9536, 0.4863], ["Si", 0.6716, 0.946, 0.6825], ["O", 0.4447, 0.7984, 0.4512], ["O", 0.139, 0.6138, 0.9851], ["O", 0.8683, 0.3827, 0.9775], ["O", 0.3554, 0.5764, 0.7305], ["O", 0.0044, 0.5822, 0.7677], ["O", 0.7198, 0.8534, 0.7139], ["O", 0.0161, 0.2421, 0.6005], ["O", 0.1142, 0.4427, 0.9151], ["Si", 0.5574, 0.7058, 0.8092], ["O", 0.384, 0.3818, 0.452], ["Si", 0.69, 0.9206, 0.5076], ["O", 0.5551, 0.5106, 0.6658], ["O", 0.3037, 0.6704, 0.4802], ["O", 0.9747, 0.4788, 0.4915], ["Si", 0.5881, 0.3046, 0.8989], ["O", 0.3122, 0.4134, 0.876], ["O", 0.1055, 0.821, 0.6708], ["O", 0.6953, 0.9082, 0.5549], ["O", 0.8678, 0.2283, 0.8209], ["O", 0.0383, 0.6381, 0.6258], ["O", 0.137, 0.8909, 0.5784], ["O", 0.7725, 0.2945, 0.6946], ["O", 0.3559, 0.9259, 0.8173], ["O", 0.3794, 0.9864, 0.741], ["O", 0.2118, 0.7523, 0.8337], ["O", 0.4575, 0.3835, 0.8125], ["Si", 0.3304, 0.3059, 0.6427], ["Si", 0.7348, 0.2587, 0.8274], ["Si", 0.9881, 0.8259, 0.9239], ["Si", 0.0009, 0.9093, 0.5724], ["O", 0.607, 0.0003, 0.8473], ["Si", 0.0137, 0.4835, 0.8844], ["O", 0.3899, 0.8501, 0.9673], ["O", 0.716, 0.0753, 0.6915], ["O", 0.8538, 0.4347, 0.561], ["Si", 0.7395, 0.8513, 0.7633], ["Si", 0.0359, 0.456, 0.7495], ["O", 0.7481, 0.5175, 0.7064], ["O", 0.7968, 0.0034, 0.4931], ["Si", 0.1295, 0.2938, 0.5791], ["Si", 0.9191, 0.0238, 0.7552], ["O", 0.0666, 0.7669, 0.8908], ["O", 0.4648, 0.6078, 0.5978], ["Si", 0.36, 0.0321, 0.7848], ["O", 0.0782, 0.7983, 0.7476], ["O", 0.7458, 0.581, 0.9617], ["O", 0.5716, 0.9775, 0.4899], ["O", 0.9487, 0.9478, 0.7152], ["Si", 0.5616, 0.9507, 0.8867], ["O", 0.088, 0.1987, 0.8355], ["O", 0.3278, 0.7857, 0.5661], ["O", 0.4989, 0.711, 0.5277], ["O", 0.1773, 0.1947, 0.5484], ["Si", 0.4357, 0.6888, 0.7347], ["Si", 0.7836, 0.4844, 0.6003], ["O", 0.5214, 0.6797, 0.9374], ["Si", 0.1271, 0.0813, 0.8135], ["O", 0.0156, 0.0553, 0.4753], ["Si", 0.9408, 0.6716, 0.5937], ["Si", 0.8105, 0.6296, 0.9221], ["O", 0.0479, 0.8177, 0.9671], ["O", 0.4094, 0.1906, 0.6266]]}, "structure_after_r2scan": {"lattice_angstrom": [[11.592, 0.0, 0.0], [0.0, 11.592, 0.0], [0.0, 0.0, 33.535]], "sites_fractional": [["Ge", 0.0789, 0.0842, 0.4314], ["Ge", 0.2888, 0.2706, 0.439], ["Ge", 0.94, 0.4302, 0.4448], ["Ge", 0.2844, 0.7558, 0.4359], ["Ge", 0.5535, 0.0288, 0.4396], ["Ge", 0.7423, 0.2408, 0.4216], ["Ge", 0.4738, 0.4825, 0.4296], ["Ge", 0.773, 0.7844, 0.4401], ["Ge", 0.1143, 0.3523, 0.3999], ["Sn", 0.3847, 0.1163, 0.3931], ["Ge", 0.125, 0.8872, 0.3976], ["Sn", 0.3626, 0.6177, 0.3805], ["Ge", 0.6202, 0.3794, 0.3863], ["Sn", 0.8872, 0.1023, 0.3866], ["Ge", 0.6352, 0.8788, 0.3914], ["Sn", 0.8751, 0.6137, 0.3992], ["Ge", 0.0021, 0.251, 0.3454], ["Ge", 0.2476, 0.9912, 0.3474], ["Ge", 0.007, 0.7512, 0.3515], ["Ge", 0.225, 0.4791, 0.3461], ["Ge", 0.5019, 0.2513, 0.3454], ["Ge", 0.7439, 0.9926, 0.3435], ["Ge", 0.5078, 0.7569, 0.3467], ["Ge", 0.7477, 0.5023, 0.3465], ["Ge", 0.125, 0.125, 0.3039], ["Ge", 0.375, 0.375, 0.3039], ["Ge", 0.125, 0.625, 0.3039], ["Ge", 0.375, 0.875, 0.3039], ["Ge", 0.625, 0.125, 0.3039], ["Ge", 0.875, 0.375, 0.3039], ["Ge", 0.625, 0.625, 0.3039], ["Ge", 0.875, 0.875, 0.3039], ["Ge", 0.0041, 0.9959, 0.2621], ["Ge", 0.2459, 0.2541, 0.2621], ["Ge", 0.0041, 0.4959, 0.2621], ["Ge", 0.2459, 0.7541, 0.2621], ["Ge", 0.5041, 0.9959, 0.2621], ["Ge", 0.7459, 0.2541, 0.2621], ["Ge", 0.5041, 0.4959, 0.2621], ["Ge", 0.7459, 0.7541, 0.2621], ["Ge", 0.125, 0.375, 0.2175], ["Sn", 0.375, 0.125, 0.2175], ["Ge", 0.125, 0.875, 0.2175], ["Sn", 0.375, 0.625, 0.2175], ["Ge", 0.625, 0.375, 0.2175], ["Sn", 0.875, 0.125, 0.2175], ["Ge", 0.625, 0.875, 0.2175], ["Sn", 0.875, 0.625, 0.2175], ["Ge", 0.0041, 0.2541, 0.1728], ["Ge", 0.2459, 0.9959, 0.1728], ["Ge", 0.0041, 0.7541, 0.1728], ["Ge", 0.2459, 0.4959, 0.1728], ["Ge", 0.5041, 0.2541, 0.1728], ["Ge", 0.7459, 0.9959, 0.1728], ["Ge", 0.5041, 0.7541, 0.1728], ["Ge", 0.7459, 0.4959, 0.1728], ["Ge", 0.125, 0.125, 0.1311], ["Ge", 0.375, 0.375, 0.1311], ["Ge", 0.125, 0.625, 0.1311], ["Ge", 0.375, 0.875, 0.1311], ["Ge", 0.625, 0.125, 0.1311], ["Ge", 0.875, 0.375, 0.1311], ["Ge", 0.625, 0.625, 0.1311], ["Ge", 0.875, 0.875, 0.1311], ["Ge", 0.009, 0.9919, 0.0909], ["Ge", 0.245, 0.2548, 0.0867], ["Ge", 0.0062, 0.4927, 0.0891], ["Ge", 0.2613, 0.7449, 0.091], ["Ge", 0.4952, 0.9975, 0.0841], ["Ge", 0.7419, 0.2612, 0.0922], ["Ge", 0.5068, 0.4948, 0.0873], ["Ge", 0.739, 0.7582, 0.0885], ["Ge", 0.1131, 0.3652, 0.0407], ["Sn", 0.3655, 0.1336, 0.0352], ["Ge", 0.1412, 0.8684, 0.0513], ["Sn", 0.3825, 0.6219, 0.0398], ["Ge", 0.631, 0.3755, 0.043], ["Sn", 0.8782, 0.1343, 0.0525], ["Ge", 0.6159, 0.8662, 0.0391], ["Sn", 0.8795, 0.6327, 0.0481], ["Ge", 0.9519, 0.2712, 0.9959], ["Ge", 0.1949, 0.0136, 0.0005], ["Ge", 0.0466, 0.7284, 0.0095], ["Ge", 0.2253, 0.5067, 0.0024], ["Ge", 0.5446, 0.2334, 0.9949], ["Ge", 0.7319, 0.0211, 0.0113], ["Ge", 0.4821, 0.7585, 0.9857], ["Ge", 0.7735, 0.4898, 0.0035], ["O", 0.9049, 0.8097, 0.5924], ["O", 0.5022, 0.736, 0.8581], ["O", 0.9318, 0.03, 0.5905], ["Si", 0.5844, 0.528, 0.7097], ["Si", 0.2337, 0.5056, 0.7054], ["O", 0.9956, 0.3604, 0.7852], ["O", 0.5078, 0.9468, 0.6827], ["O", 0.893, 0.5475, 0.9095], ["O", 0.6329, 0.1598, 0.4456], ["O", 0.818, 0.431, 0.6406], ["Si", 0.9514, 0.4798, 0.5414], ["Si", 0.9436, 0.7011, 0.7463], ["O", 0.0607, 0.4037, 0.555], ["Si", 0.4094, 0.1049, 0.5928], ["O", 0.5153, 0.5815, 0.4672], ["O", 0.8578, 0.1482, 0.7384], ["O", 0.4457, 0.2458, 0.8794], ["O", 0.6814, 0.9178, 0.6361], ["O", 0.9281, 0.4203, 0.7122], ["O", 0.5382, 0.0505, 0.5934], ["Si", 0.2464, 0.9145, 0.5659], ["O", 0.9634, 0.6153, 0.5526], ["O", 0.2943, 0.9786, 0.6679], ["Si", 0.3816, 0.9247, 0.6997], ["Si", 0.0542, 0.8942, 0.7127], ["Si", 0.7939, 0.1637, 0.6956], ["O", 0.0559, 0.576, 0.8541], ["O", 0.7994, 0.9562, 0.7814], ["Si", 0.5736, 0.055, 0.798], ["O", 0.9732, 0.9687, 0.9187], ["O", 0.6473, 0.7759, 0.7989], ["O", 0.2937, 0.4091, 0.6787], ["Si", 0.9671, 0.2931, 0.8253], ["O", 0.9588, 0.8963, 0.5253], ["Si", 0.4156, 0.3756, 0.861], ["O", 0.8243, 0.7495, 0.7617], ["Si", 0.2284, 0.4891, 0.9127], ["O", 0.5925, 0.9542, 0.7677], ["O", 0.4211, 0.7281, 0.7829], ["O", 0.2213, 0.1089, 0.7904], ["O", 0.1333, 0.01, 0.7148], ["O", 0.947, 0.379, 0.8623], ["O", 0.1339, 0.9812, 0.8469], ["Si", 0.1939, 0.0745, 0.6758], ["Si", 0.6018, 0.9266, 0.5969], ["O", 0.6986, 0.7979, 0.486], ["O", 0.2012, 0.3237, 0.6117], ["O", 0.2365, 0.0195, 0.9495], ["O", 0.8807, 0.1411, 0.6588], ["O", 0.8996, 0.8711, 0.4485], ["Si", 0.433, 0.7287, 0.5744], ["Si", 0.2591, 0.1343, 0.5266], ["O", 0.5107, 0.8215, 0.5973], ["O", 0.5626, 0.5704, 0.8102], ["O", 0.8288, 0.9942, 0.9717], ["Si", 0.5775, 0.7249, 0.8984], ["Si", 0.0545, 0.6817, 0.6696], ["O", 0.8269, 0.3302, 0.4535], ["O", 0.6144, 0.8621, 0.9078], ["Si", 0.1339, 0.6818, 0.8699], ["O", 0.5447, 0.4373, 0.745], ["O", 0.0474, 0.0513, 0.993], ["O", 0.0035, 0.0415, 0.7858], ["O", 0.1423, 0.449, 0.7362], ["O", 0.6218, 0.4667, 0.5976], ["O", 0.3804, 0.1622, 0.5487], ["Si", 0.3348, 0.9382, 0.9309], ["Si", 0.4352, 0.6872, 0.4847], ["O", 0.5731, 0.2908, 0.9472], ["Si", 0.4966, 0.4925, 0.6197], ["O", 0.2871, 0.4639, 0.956], ["O", 0.6933, 0.6521, 0.8922], ["O", 0.5423, 0.6541, 0.7247], ["O", 0.2398, 0.2047, 0.6779], ["O", 0.6699, 0.38, 0.8098], ["O", 0.8521, 0.7612, 0.9322], ["O", 0.447, 0.1131, 0.7968], ["O", 0.9432, 0.1915, 0.9499], ["O", 0.227, 0.6257, 0.9011], ["O", 0.2873, 0.8708, 0.8929], ["Si", 0.8066, 0.4182, 0.6886], ["Si", 0.5538, 0.442, 0.793], ["O", 0.4063, 0.3909, 0.6175], ["Si", 0.9744, 0.1206, 0.6246], ["O", 0.6209, 0.1026, 0.9883], ["Si", 0.2364, 0.8868, 0.8473], ["O", 0.1655, 0.6043, 0.6801], ["O", 0.6752, 0.251, 0.8751], ["O", 0.4454, 0.0123, 0.9124], ["O", 0.2415, 0.9924, 0.5239], ["Si", 0.9501, 0.052, 0.9566], ["O", 0.0942, 0.0698, 0.6414], ["O", 0.7892, 0.6222, 0.6026], ["O", 0.5266, 0.4326, 0.886], ["O", 0.3615, 0.7882, 0.7078], ["O", 0.9447, 0.6639, 0.6991], ["O", 0.6571, 0.1629, 0.7985], ["O", 0.2594, 0.1858, 0.4811], ["O", 0.3188, 0.9977, 0.5944], ["Si", 0.9113, 0.9605, 0.4869], ["Si", 0.6465, 0.9451, 0.6828], ["O", 0.4312, 0.7979, 0.452], ["O", 0.1221, 0.6116, 0.9878], ["O", 0.8636, 0.3866, 0.9806], ["O", 0.3293, 0.575, 0.732], ["O", 0.9777, 0.5803, 0.7685], ["O", 0.6969, 0.8528, 0.714], ["O", 0.9919, 0.2419, 0.602], ["O", 0.0954, 0.4458, 0.9164], ["Si", 0.5348, 0.7056, 0.81], ["O", 0.3846, 0.381, 0.4546], ["Si", 0.6749, 0.9239, 0.5082], ["O", 0.5285, 0.5121, 0.6665], ["O", 0.2937, 0.6617, 0.4791], ["O", 0.9571, 0.4821, 0.4926], ["Si", 0.5649, 0.3006, 0.8993], ["O", 0.2933, 0.4214, 0.877], ["O", 0.0816, 0.8204, 0.6723], ["O", 0.6748, 0.9107, 0.5553], ["O", 0.8455, 0.2282, 0.8235], ["O", 0.0139, 0.6403, 0.6262], ["O", 0.116, 0.892, 0.58], ["O", 0.7457, 0.2939, 0.6952], ["O", 0.3373, 0.9316, 0.8186], ["O", 0.3562, 0.9875, 0.7416], ["O", 0.1956, 0.7572, 0.8359], ["O", 0.4374, 0.3865, 0.8139], ["Si", 0.307, 0.3049, 0.644], ["Si", 0.7117, 0.2576, 0.8272], ["Si", 0.9737, 0.8291, 0.9262], ["Si", 0.9801, 0.9106, 0.573], ["O", 0.5873, 0.0062, 0.8457], ["Si", 0.9957, 0.4867, 0.8852], ["O", 0.3799, 0.8637, 0.9691], ["O", 0.6885, 0.0749, 0.6926], ["O", 0.8303, 0.4354, 0.5614], ["Si", 0.7156, 0.8514, 0.7634], ["Si", 0.0096, 0.4547, 0.7499], ["O", 0.723, 0.5177, 0.7065], ["O", 0.7811, 0.0077, 0.4941], ["Si", 0.1049, 0.2925, 0.5803], ["Si", 0.895, 0.0242, 0.7564], ["O", 0.0476, 0.7696, 0.8922], ["O", 0.4402, 0.6089, 0.5984], ["Si", 0.3378, 0.0356, 0.785], ["O", 0.0524, 0.7967, 0.7489], ["O", 0.7324, 0.5822, 0.9638], ["O", 0.5567, 0.9788, 0.4894], ["O", 0.9255, 0.9484, 0.7165], ["Si", 0.5452, 0.9602, 0.8857], ["O", 0.0656, 0.2004, 0.837], ["O", 0.3071, 0.7877, 0.5657], ["O", 0.4816, 0.7101, 0.5286], ["O", 0.1517, 0.1942, 0.549], ["Si", 0.4096, 0.6874, 0.7362], ["Si", 0.7598, 0.4848, 0.6008], ["O", 0.5111, 0.6889, 0.9395], ["Si", 0.1039, 0.0831, 0.8146], ["O", 0.0002, 0.0629, 0.4761], ["Si", 0.9169, 0.6728, 0.594], ["Si", 0.7957, 0.6342, 0.9242], ["O", 0.0415, 0.8204, 0.9683], ["O", 0.3897, 0.1912, 0.6287]]}, "definitions": "The barrier for holes is the channel's valence edge less the insulator's, and that for electrons is the insulator's conduction edge less the channel's. By our own rule, the glass's valence edge passes over one filled level for every 20 anions, which in oxides usually puts it 0.2 to 0.7 eV under the highest, and with nitrogen can put it further. Its conduction edge passes over up to as many empty levels that are spread over fewer than ten atoms.", "notes_on_the_results": {"caveats": ["The channel has next to no gap in this calculation, and any that the real one has would lower the barrier for electrons."]}, "run_times": ["r²SCAN and HSE06 on the channel's crystal in our DFT code (8 atoms): 55 s on 16 vCPUs (Intel Xeon).", "melt, quench and vibrations of the glass with PET-MAD, 6 runs (117 atoms): 2,438 to 2,602 s each on 4 vCPUs (AMD EPYC).", "r²SCAN relaxation of the glass in our DFT code, 6 runs (117 atoms): 114 to 294 s each on 16 vCPUs (AMD EPYC, Intel Xeon).", "levels of the glass in our DFT code, once with HSE06 and twice with dielectric-dependent PBE0, 6 runs (117 atoms): 205 to 374 s each on 16 vCPUs (AMD EPYC, Intel Xeon).", "melt and quench of the insulator on the channel with PET-MAD, 10 runs (251 atoms): 525 to 2,206 s each on 16 vCPUs (AMD EPYC, Intel Xeon).", "r²SCAN relaxation of the stack in our DFT code, 10 runs (251 atoms): 273 to 662 s each on 16 vCPUs (AMD EPYC, Intel Xeon)."]}